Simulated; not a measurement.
{"formula": "KPbVO4", "space_group": "Pnma", "property": "phonon spectrum", "method": {"name": "harmonic phonons by finite displacements in r²SCAN", "program": "Our DFT code for the forces and phonopy 4.13 for the interpolation, with our own scripts for the force constants and sums", "known_error": "In our tests of r²SCAN, 11 of 136 crystals with a measured structure had an imaginary mode, and in 7 crystals whose lowest mode was at 20i to 73i cm⁻¹, VASP's lay within 9 cm⁻¹ of it."}, "notes": ["The force constants are from frozen waves at 8 distinct wavevectors, on a superlattice that is at least 11 Å across.", "The LO–TO splitting is from Born charges and ε∞ found by perturbation theory in our DFT code with r²SCAN.", "The optical frequencies at Γ are without the shift of the longitudinal modes.", "The zone's boundary is listed only where a wave doubles the cell.", "The dispersion's lines are in the reciprocal axes of the conventional cell, and run from Γ up to the wave that doubles the primitive cell. A point with * is interpolated, which is least sure for the lowest branches, and can make a real mode imaginary. At ζ = 0 the longitudinal modes have their shift for that direction.", "A negative frequency is an imaginary one.", "Wavevectors q are in the reciprocal axes of the conventional cell.", "The vibrations are calculated without spin–orbit coupling, which can shift them with such heavy atoms.", "The remaining notes are on the crystal's structure and ground state.", "In a chromate or an alkali metal's vanadate, the gap in r²SCAN can be too wide, as four were by 15 to 23% in our tests.", "With spin–orbit coupling a gap in r²SCAN is usually too narrow, so it needn't be nearer the real one than the gap without."], "caution": "Some of these results are doubtful; see the notes after them.", "structure": {"cell": {"a": 7.733, "b": 5.769, "c": 10.105}, "sites": [["K", "4c", 0.1839, 0.25, 0.0951], ["Pb", "4c", 0.0114, 0.25, 0.7178], ["V", "4c", 0.2502, 0.25, 0.4222], ["O", "4c", 0.0386, 0.25, 0.3859], ["O", "4c", 0.2764, 0.25, 0.5936], ["O", "8d", 0.1538, 0.5066, 0.8581]], "relaxed_in": "r²SCAN", "starting_structure": "a calculated one from the Materials Project"}, "values": {"has_imaginary_modes": true, "most_imaginary_frequency_cm-1": -24, "most_imaginary_at": "Γ", "highest_frequency_cm-1": 918, "optical_frequencies_at_gamma_cm-1": [-24, 31, 35, 40, 53, 55, 57, 60, 64, 69, 69, 85, 86, 89, 90, 91, 97, 97, 103, 108, 110, 110, 116, 117, 118, 126, 126, 136, 138, 139, 139, 139, 144, 149, 150, 151, 154, 154, 163, 168, 178, 185, 211, 222, 237, 290, 301, 303, 312, 319, 323, 335, 346, 349, 350, 352, 358, 359, 365, 367, 369, 374, 379, 397, 397, 721, 727, 743, 765, 768, 775, 779, 814, 834, 847, 849, 869, 880, 887, 896, 899], "highest_longitudinal_frequency_at_gamma_cm-1": 918, "frequencies_at_zone_boundary_cm-1": {"q = (0, 0, 1/2)": [-22, -22, 30, 30, 47, 47, 48, 48, 49, 49, 62, 62, 71, 71, 81, 81, 93, 93, 98, 98, 103, 103, 104, 104, 110, 110, 123, 123, 130, 130, 131, 131, 144, 144, 148, 148, 149, 149, 155, 155, 164, 164, 166, 166, 204, 204, 240, 240, 295, 295, 309, 309, 329, 329, 341, 341, 353, 353, 354, 354, 358, 358, 363, 363, 378, 378, 399, 399, 735, 735, 766, 766, 777, 777, 813, 813, 842, 842, 869, 869, 889, 889, 902, 902], "q = (1/2, 0, 0)": [-19, -19, 35, 35, 42, 42, 59, 59, 68, 68, 69, 69, 74, 74, 78, 78, 97, 97, 100, 100, 107, 107, 111, 111, 121, 121, 122, 122, 126, 126, 136, 136, 139, 139, 144, 144, 150, 150, 154, 154, 161, 161, 171, 171, 196, 196, 237, 237, 294, 294, 309, 309, 329, 329, 339, 339, 355, 355, 357, 357, 361, 361, 362, 362, 381, 381, 387, 387, 731, 731, 770, 770, 773, 773, 773, 773, 846, 846, 875, 875, 890, 890, 910, 910], "q = (1/2, 0, 1/2)": [-9, -9, 33, 33, 48, 48, 50, 50, 62, 62, 69, 69, 84, 84, 85, 85, 103, 103, 104, 104, 104, 104, 105, 105, 115, 115, 117, 117, 128, 128, 128, 128, 142, 142, 143, 143, 148, 148, 151, 151, 163, 163, 165, 165, 216, 216, 220, 220, 297, 297, 307, 307, 335, 335, 336, 336, 355, 355, 356, 356, 358, 358, 362, 362, 384, 384, 388, 388, 746, 746, 765, 765, 770, 770, 773, 773, 851, 851, 872, 872, 894, 894, 902, 902], "q = (0, 1/2, 0)": [33, 33, 36, 36, 51, 51, 54, 54, 58, 58, 68, 68, 69, 69, 85, 85, 89, 89, 95, 95, 107, 107, 112, 112, 123, 123, 126, 126, 130, 130, 136, 136, 149, 149, 151, 151, 163, 163, 171, 171, 189, 189, 192, 192, 197, 197, 213, 213, 305, 305, 308, 308, 313, 313, 317, 317, 347, 347, 356, 356, 358, 358, 371, 371, 382, 382, 406, 406, 721, 721, 753, 753, 814, 814, 825, 825, 829, 829, 872, 872, 884, 884, 895, 895], "q = (0, 1/2, 1/2)": [34, 34, 42, 42, 47, 47, 50, 50, 55, 55, 65, 65, 74, 74, 90, 90, 90, 90, 92, 92, 107, 107, 111, 111, 126, 126, 127, 127, 134, 134, 136, 136, 149, 149, 155, 155, 161, 161, 168, 168, 187, 187, 188, 188, 202, 202, 205, 205, 307, 307, 307, 307, 318, 318, 318, 318, 343, 343, 346, 346, 356, 356, 382, 382, 382, 382, 406, 406, 725, 725, 750, 750, 815, 815, 823, 823, 831, 831, 876, 876, 878, 878, 894, 894], "q = (1/2, 1/2, 1/2)": [44, 44, 44, 44, 54, 54, 54, 54, 69, 69, 69, 69, 87, 87, 87, 87, 97, 97, 97, 97, 106, 106, 106, 106, 124, 124, 124, 124, 133, 133, 133, 133, 151, 151, 151, 151, 164, 164, 164, 164, 186, 186, 186, 186, 205, 205, 205, 205, 308, 308, 308, 308, 314, 314, 314, 314, 350, 350, 350, 350, 369, 369, 369, 369, 387, 387, 387, 387, 738, 738, 738, 738, 825, 825, 825, 825, 846, 846, 846, 846, 886, 886, 886, 886], "q = (1/2, 1/2, 0)": [45, 45, 45, 45, 58, 58, 58, 58, 66, 66, 66, 66, 90, 90, 90, 90, 93, 93, 93, 93, 111, 111, 111, 111, 122, 122, 122, 122, 131, 131, 131, 131, 151, 151, 151, 151, 169, 169, 169, 169, 189, 189, 189, 189, 198, 198, 198, 198, 310, 310, 310, 310, 316, 316, 316, 316, 348, 348, 348, 348, 370, 370, 370, 370, 384, 384, 384, 384, 739, 739, 739, 739, 825, 825, 825, 825, 845, 845, 845, 845, 886, 886, 886, 886]}, "dispersion_cm-1": {"(ζ, 0, 0)": {"ζ = 0": [-24, 0, 0, 0, 31, 35, 40, 53, 55, 57, 60, 64, 69, 69, 85, 86, 90, 91, 97, 97, 101, 103, 108, 110, 110, 116, 117, 118, 126, 129, 136, 138, 139, 139, 144, 149, 150, 151, 154, 154, 163, 168, 178, 182, 185, 211, 237, 249, 290, 301, 303, 312, 319, 323, 335, 346, 350, 352, 354, 359, 359, 365, 367, 369, 379, 383, 397, 397, 721, 727, 743, 765, 768, 775, 779, 824, 834, 849, 869, 880, 887, 896, 896, 918], "ζ = 1/4*": [-23, -5, 25, 32, 34, 37, 45, 60, 61, 64, 65, 66, 67, 75, 81, 83, 92, 95, 97, 103, 103, 107, 109, 110, 111, 115, 116, 126, 128, 130, 136, 138, 139, 139, 141, 142, 150, 153, 154, 156, 165, 165, 173, 176, 187, 207, 236, 244, 292, 298, 306, 311, 324, 326, 333, 345, 352, 353, 357, 357, 360, 365, 365, 366, 377, 383, 387, 398, 724, 739, 741, 766, 770, 773, 777, 806, 841, 848, 871, 879, 888, 893, 901, 916], "ζ = 1/2": [-19, -19, 35, 35, 42, 42, 59, 59, 68, 68, 69, 69, 74, 74, 78, 78, 97, 97, 100, 100, 107, 107, 111, 111, 121, 121, 122, 122, 126, 126, 136, 136, 139, 139, 144, 144, 150, 150, 154, 154, 161, 161, 171, 171, 196, 196, 237, 237, 294, 294, 309, 309, 329, 329, 339, 339, 355, 355, 357, 357, 361, 361, 362, 362, 381, 381, 387, 387, 731, 731, 770, 770, 773, 773, 773, 773, 846, 846, 875, 875, 890, 890, 910, 910]}, "(0, ζ, 0)": {"ζ = 0": [-24, 0, 0, 0, 31, 35, 53, 55, 57, 60, 64, 68, 69, 69, 85, 86, 89, 90, 91, 97, 97, 103, 110, 110, 116, 117, 118, 118, 126, 126, 136, 138, 139, 139, 139, 144, 149, 150, 151, 154, 163, 168, 178, 185, 209, 211, 222, 237, 290, 301, 303, 312, 319, 323, 335, 346, 349, 350, 352, 359, 360, 365, 367, 369, 374, 379, 397, 397, 721, 727, 743, 768, 775, 779, 814, 834, 847, 849, 869, 880, 887, 896, 899, 902], "ζ = 1/4*": [12, 23, 25, 37, 38, 46, 51, 59, 62, 66, 69, 70, 71, 75, 76, 79, 87, 89, 91, 92, 107, 112, 114, 115, 118, 118, 124, 124, 128, 129, 138, 140, 141, 142, 143, 144, 159, 160, 161, 162, 167, 170, 185, 187, 204, 207, 211, 224, 297, 303, 310, 311, 318, 320, 327, 333, 345, 352, 353, 357, 363, 364, 367, 371, 377, 380, 394, 404, 721, 724, 744, 766, 792, 793, 818, 834, 838, 856, 856, 878, 886, 888, 895, 901], "ζ = 1/2": [33, 33, 36, 36, 51, 51, 54, 54, 58, 58, 68, 68, 69, 69, 85, 85, 89, 89, 95, 95, 107, 107, 112, 112, 123, 123, 126, 126, 130, 130, 136, 136, 149, 149, 151, 151, 163, 163, 171, 171, 189, 189, 192, 192, 197, 197, 213, 213, 305, 305, 308, 308, 313, 313, 317, 317, 347, 347, 356, 356, 358, 358, 371, 371, 382, 382, 406, 406, 721, 721, 753, 753, 814, 814, 825, 825, 829, 829, 872, 872, 884, 884, 895, 895]}, "(0, 0, ζ)": {"ζ = 0": [-24, 0, 0, 0, 31, 35, 40, 53, 55, 57, 60, 64, 69, 69, 85, 86, 89, 90, 91, 97, 103, 104, 108, 110, 110, 116, 118, 120, 126, 126, 136, 139, 139, 139, 144, 149, 150, 151, 154, 154, 163, 168, 171, 178, 185, 222, 237, 256, 290, 301, 303, 312, 319, 323, 335, 346, 349, 350, 352, 359, 359, 365, 367, 369, 374, 379, 397, 398, 727, 743, 765, 768, 775, 779, 814, 814, 834, 847, 869, 875, 880, 896, 899, 905], "ζ = 1/12*": [-24, -6, 7, 9, 32, 35, 40, 53, 54, 57, 60, 65, 68, 69, 84, 86, 89, 90, 91, 97, 102, 103, 108, 109, 111, 116, 116, 120, 126, 127, 136, 139, 139, 140, 144, 149, 150, 150, 154, 154, 163, 168, 170, 178, 186, 222, 236, 255, 290, 301, 303, 312, 319, 324, 335, 346, 349, 350, 352, 358, 360, 365, 367, 368, 374, 379, 398, 398, 728, 743, 765, 768, 775, 779, 814, 814, 835, 847, 869, 874, 881, 896, 899, 905], "ζ = 1/4*": [-24, -15, 18, 26, 36, 38, 42, 53, 55, 56, 57, 65, 69, 71, 81, 86, 91, 91, 94, 99, 100, 102, 106, 108, 112, 114, 116, 123, 126, 128, 136, 140, 141, 142, 145, 146, 149, 149, 153, 156, 164, 166, 167, 174, 189, 223, 231, 251, 292, 299, 305, 312, 323, 329, 336, 345, 350, 350, 353, 356, 361, 363, 364, 365, 376, 379, 398, 399, 730, 740, 765, 767, 776, 779, 813, 814, 837, 846, 869, 872, 884, 894, 900, 904], "ζ = 1/2": [-22, -22, 30, 30, 47, 47, 48, 48, 49, 49, 62, 62, 71, 71, 81, 81, 93, 93, 98, 98, 103, 103, 104, 104, 110, 110, 123, 123, 130, 130, 131, 131, 144, 144, 148, 148, 149, 149, 155, 155, 164, 164, 166, 166, 204, 204, 240, 240, 295, 295, 309, 309, 329, 329, 341, 341, 353, 353, 354, 354, 358, 358, 363, 363, 378, 378, 399, 399, 735, 735, 766, 766, 777, 777, 813, 813, 842, 842, 869, 869, 889, 889, 902, 902]}}, "density_of_states": {"bin_width_cm-1": 50, "percent_of_modes": [7, 16, 20, 11, 4, 1, 10, 12, 0, 0, 0, 0, 0, 0, 3, 3, 5, 7, 1], "percent_imaginary": 0.4}, "mean_frequency_cm-1": null, "zero_point_energy_meV_per_atom": null, "vibrational_entropy_J_per_K_mol_atoms": null, "isochoric_heat_capacity_J_per_K_mol_atoms": null}, "ground_state": {"method": "r²SCAN", "program": "our DFT code", "energy_above_hull_meV_per_atom": 0, "magnetic_order": "none"}, "notes_on_the_results": {"notes": ["There are imaginary modes at 4 of the 8 wavevectors that were calculated. The lowest calculated mode is 24i cm⁻¹ at Γ. It has 55% of its kinetic energy on Pb and 32% on O, and moves the atoms mostly along b. O moves furthest. So the crystal would probably distort at 0 K, unless zero-point motion prevents it. Heat can make such a structure stable, which harmonic phonons can't show.", "The sums over the modes don't count as values, since they need every mode to be real. With every imaginary mode, which is 0.4% of all, taken as a real one of the same size, the sums over the zone give a mean frequency of 305 cm⁻¹, a zero-point energy of 56.7 meV per atom, and at 298 K an entropy of 28.8 and a heat capacity of 20.0 J/(K·mol of atoms). The lowest gap in the spectrum runs from 256 to 290 cm⁻¹."]}, "run_times": {"this_property": ["Our DFT code, r²SCAN single point (28 atoms, 32 k-points): 30 s on 4 vCPUs (AMD EPYC).", "Our DFT code, r²SCAN single point, 109 runs: from 13 s (28 atoms, 32 k-points) to 34 s (56 atoms, 16 k-points) on 16 vCPUs (AMD EPYC), summing to 42 min.", "Our DFT code, r²SCAN DFPT permittivity and Born charges with their ground state (28 atoms, 24 k-points, further k-points of its own for the field's response): 25 s on 16 vCPUs (AMD EPYC).", "phonopy, phonon spectrum and thermal properties from given force constants (28 atoms): 6 s on 4 vCPUs (AMD EPYC).", "phonopy, phonon density of states from given force constants (28 atoms): 2 s on 4 vCPUs (AMD EPYC).", "phonopy, phonon dispersion from given force constants (28 atoms): 2 s on 4 vCPUs (AMD EPYC).", "Together these used 11 vCPU-hours."]}}